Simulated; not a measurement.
{"formula": "Ti2RhIrSb2", "space_group": "Pm", "property": "relaxed structure and formation energy", "method": {"name": "r²SCAN", "program": "dft", "known_error": "On compounds other than oxides and halides in our tests, it missed measured formation enthalpies by 0.06 eV per atom and volumes by 1.6% on average. Its competing phases and elements may have used any of our builds. Put on one zero, their energies agreed within 0.13 meV per atom in nine of ten, but about one magnetic run in fifty ended in another state."}, "notes": ["A learned potential took the relaxation's first steps, and DFT finished it. No distortion of lower symmetry was looked for, except any that an order of spins or orbitals brings, so the crystal may be unstable against one.", "The values with spin–orbit coupling rest on a further run, with no atom moved. All the others leave it out.", "The hull is built from a list of measured and predicted phases of these elements, in the same method. Most of those were relaxed by a learned potential and then loosely by DFT, which in a few left the potential's cell as it was.", "In our tests the cohesive energies of 22 transition metals missed by 0.4 eV per atom on average, and a compound carries its elements' errors in proportion.", "A label such as Ti1 counts that element's sites, in the structure's order.", "Our list of phases has no other structure of this formula, so none was compared."], "caution": "Some of these results are doubtful; see the notes after them.", "structure": {"cell": {"a": 7.498, "b": 4.329, "c": 14.353, "beta": 100.02}, "sites": [["Ti", "1a", 0, 0, 0], ["Ti", "1a", 0.2494, 0, 0.7491], ["Ti", "1a", 0.4991, 0, 0.4988], ["Ti", "1a", 0.7495, 0, 0.2492], ["Ti", "1b", 0.001, 0.5, 0.4997], ["Ti", "1b", 0.2507, 0.5, 0.2496], ["Ti", "1b", 0.5008, 0.5, 0.0001], ["Ti", "1b", 0.7509, 0.5, 0.7496], ["Rh", "1a", 0.0626, 0, 0.1875], ["Rh", "1a", 0.5629, 0, 0.6869], ["Rh", "1a", 0.8127, 0, 0.4366], ["Rh", "1b", 0.5631, 0.5, 0.1875], ["Ir", "1a", 0.3126, 0, 0.9371], ["Ir", "1b", 0.0624, 0.5, 0.6869], ["Ir", "1b", 0.3123, 0.5, 0.4367], ["Ir", "1b", 0.8128, 0.5, 0.937], ["Sb", "1a", 0.1226, 0, 0.3737], ["Sb", "1a", 0.3754, 0, 0.1258], ["Sb", "1a", 0.6246, 0, 0.8735], ["Sb", "1a", 0.8725, 0, 0.6232], ["Sb", "1b", 0.1256, 0.5, 0.8747], ["Sb", "1b", 0.3777, 0.5, 0.6251], ["Sb", "1b", 0.6274, 0.5, 0.3744], ["Sb", "1b", 0.8758, 0.5, 0.1258]], "relaxed_in": "r²SCAN", "before_relaxation": {"source": "a calculated one from the Open Quantum Materials Database", "space_group": "Pm", "cell": {"a": 7.529, "b": 4.347, "c": 14.414, "beta": 100.02}, "sites": [["Ti", "1a", 0, 0, 0], ["Ti", "1a", 0.2493, 0, 0.7493], ["Ti", "1a", 0.499, 0, 0.499], ["Ti", "1a", 0.7496, 0, 0.2494], ["Ti", "1b", 0.0013, 0.5, 0.5], ["Ti", "1b", 0.2508, 0.5, 0.2499], ["Ti", "1b", 0.5007, 0.5, 0], ["Ti", "1b", 0.7511, 0.5, 0.7498], ["Rh", "1a", 0.0626, 0, 0.1876], ["Rh", "1a", 0.5629, 0, 0.6871], ["Rh", "1a", 0.8127, 0, 0.4368], ["Rh", "1b", 0.5631, 0.5, 0.1876], ["Ir", "1a", 0.3126, 0, 0.9372], ["Ir", "1b", 0.0624, 0.5, 0.6872], ["Ir", "1b", 0.3125, 0.5, 0.4369], ["Ir", "1b", 0.8128, 0.5, 0.9371], ["Sb", "1a", 0.1227, 0, 0.3739], ["Sb", "1a", 0.3755, 0, 0.1259], ["Sb", "1a", 0.6246, 0, 0.8736], ["Sb", "1a", 0.8725, 0, 0.6234], ["Sb", "1b", 0.1256, 0.5, 0.8749], ["Sb", "1b", 0.3778, 0.5, 0.6254], ["Sb", "1b", 0.6274, 0.5, 0.3745], ["Sb", "1b", 0.8758, 0.5, 0.1259]]}}, "values": {"formation_energy_eV_per_atom": -0.939, "energy_above_hull_meV_per_atom": 0, "cohesive_energy_eV_per_atom": 5.44, "band_gap_eV": 1.0, "gap_is_direct": true, "least_direct_gap_eV": 1.0, "density_g_per_cm3": 9.19, "volume_Å3_per_atom": 19.11, "magnetic_order": "none", "formation_energy_with_spin_orbit_eV_per_atom": -0.931, "band_gap_with_spin_orbit_eV": 0.92, "least_direct_gap_with_spin_orbit_eV": 0.92, "dimensions_of_bonding": 3, "is_polar": true, "nearest_neighbours_Å": {"Rh–Sb": 2.63, "Ti–Ir": 2.64, "Ti–Rh": 2.64, "Ir–Sb": 2.65}, "neighbours": {"Ti1, Ti2 and Ti7": "1 Rh at 2.65 to 2.66 Å, 3 Ir at 2.65 to 2.66 Å and 6 Sb at 3.06 to 3.08 Å", "Ti3, Ti5 and Ti8": "2 Ir at 2.64 to 2.65 Å, 2 Rh at 2.65 to 2.66 Å and 6 Sb at 3.05 to 3.07 Å", "Ti4": "4 Rh (2 at 2.64 and 2 at 2.65 Å) and 6 Sb at 3.05 Å", "Ti6": "1 Ir at 2.64 Å, 3 Rh at 2.65 Å and 6 Sb (3 at 3.05, 2 at 3.06 and 1 at 3.07 Å)", "Rh1, Rh2, Rh3 and Rh4": "4 Sb at 2.63 to 2.65 Å and 4 Ti at 2.64 to 2.66 Å", "Ir1, Ir2, Ir3 and Ir4": "4 Sb at 2.65 to 2.67 Å and 4 Ti at 2.64 to 2.66 Å", "Sb1, Sb4 and Sb6": "2 Rh at 2.63 to 2.64 Å, 2 Ir at 2.66 to 2.67 Å and 6 Ti at 3.05 to 3.08 Å", "Sb2, Sb7 and Sb8": "3 Rh at 2.64 to 2.65 Å, 1 Ir at 2.67 Å and 6 Ti at 3.05 to 3.07 Å", "Sb3": "1 Rh at 2.64 Å, 3 Ir (1 at 2.65 and 2 at 2.66 Å) and 6 Ti (2 at 3.05, 1 at 3.06 and 3 at 3.07 Å)", "Sb5": "4 Ir at 2.65 Å and 6 Ti at 3.06 Å"}, "lowest_mixture_of_other_formulas": [{"formula": "TiIrSb", "space_group": "F-43m", "share_of_atoms": 0.5, "formation_energy_eV_per_atom": -0.937, "structure_is_by_analogy": true}, {"formula": "TiRhSb", "space_group": "F-43m", "share_of_atoms": 0.5, "formation_energy_eV_per_atom": -0.941, "structure_is_by_analogy": true}], "energy_above_that_mixture_meV_per_atom": 0}, "notes_on_the_results": {"notes": ["The formation energy is relative to ω-Ti (lower in r²SCAN than its usual form), fcc Rh, fcc Ir and rhombohedral Sb.", "No moments survive from a start with parallel spins.", "The band gap is direct, at Γ.", "Without spin–orbit coupling, a narrow gap in r²SCAN of a compound of Sb, Te, Hg or Tl can be too wide as well as too narrow."]}, "run_times": {"relaxation_and_ground_state": ["The learned potential PET-MAD, first guess at the structure, which DFT may not use (24 atoms): 25 s on 4 vCPUs (Intel Xeon).", "r²SCAN single point, 2 runs (24 atoms): 18 s (24 k-points, spin-polarised) and 18 s (100 k-points) on 16 vCPUs (AMD EPYC).", "r²SCAN single point (24 atoms, 18 k-points): 19 s on 4 vCPUs (AMD EPYC).", "r²SCAN relaxation (24 atoms, 24 k-points, 4 steps): 15 s on 16 vCPUs (AMD EPYC).", "r²SCAN single point with band energies, 2 runs (24 atoms, 24 k-points): 17 s (bands at 21 k-points) and 34 s (bands at 72 k-points) on 16 vCPUs (AMD EPYC).", "r²SCAN+SOC single point with band energies (24 atoms, 18 k-points, bands at 13 k-points): 46 s on 16 vCPUs (AMD EPYC).", "Together these used 42 vCPU-minutes."]}}